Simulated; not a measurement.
{"formula": "Ta3V3B4", "space_group": "Amm2", "property": "relaxed structure and formation energy", "method": {"name": "r²SCAN", "program": "dft", "known_error": "On alloys and other crystals with few anions or none in our tests, it missed measured formation enthalpies by 0.05 eV per atom and volumes by 1.5% on average. Its competing phases and elements may have used any of our builds. Put on one zero, their energies agreed within 0.13 meV per atom in nine of ten, but about one magnetic run in fifty ended in another state."}, "notes": ["A learned potential took the relaxation's first steps, and DFT finished it. No distortion of lower symmetry was looked for, except any that an order of spins or orbitals brings, so the crystal may be unstable against one.", "The values with spin–orbit coupling rest on a further run, with no atom moved. All the others leave it out.", "The hull is built from a list of measured and predicted phases of these elements, in the same method. Most of those were relaxed by a learned potential and then loosely by DFT, which in a few left the potential's cell as it was.", "In our tests the cohesive energies of 22 transition metals missed by 0.4 eV per atom on average, and a compound carries its elements' errors in proportion.", "The states at the Fermi level are averaged over about 0.1 eV.", "A label such as Ta1 counts that element's sites, in the structure's order.", "The formation energy is relative to bcc Ta, bcc V and α-rhombohedral B.", "Our list of phases has no other structure of this formula, so none was compared."], "values": {"formation_energy_eV_per_atom": -0.789, "energy_above_hull_meV_per_atom": 26, "cohesive_energy_eV_per_atom": 7.05, "band_gap_eV": 0.0, "states_at_fermi_level_per_eV_per_atom": 0.3, "unenhanced_sommerfeld_coefficient_mJ_per_K2_per_mol_of_atoms": 0.7, "density_g_per_cm3": 10.95, "volume_Å3_per_atom": 11.21, "magnetic_order": "none", "formation_energy_with_spin_orbit_eV_per_atom": -0.788, "band_gap_with_spin_orbit_eV": 0.0, "states_at_fermi_level_with_spin_orbit_per_eV_per_atom": 0.3, "dimensions_of_bonding": 3, "is_polar": true, "nearest_neighbours_Å": {"B–B": 1.8, "V–B": 2.34, "Ta–B": 2.39}, "neighbours": {"Ta1": "6 B at 2.39 Å, 5 V (4 at 2.73 and 1 at 3.00 Å) and 6 Ta (2 at 3.06, 2 at 3.10 and 2 at 3.19 Å)", "Ta2": "6 B (4 at 2.39 and 2 at 2.40 Å), 6 V (4 at 2.69 to 2.70 and 2 at 3.07 to 3.08 Å) and 5 Ta at 3.04 to 3.19 Å", "V1": "6 B at 2.34 Å, 6 V (4 at 2.67 and 2 at 3.19 Å) and 5 Ta (1 at 3.00, 2 at 3.07 and 2 at 3.08 Å)", "V2": "4 B at 2.34 to 2.48 Å, 4 V (2 at 2.67 and 2 at 3.19 Å) and 6 Ta (2 at 2.69, 2 at 2.70 and 2 at 2.73 Å)", "B1": "1 B at 1.89 Å, 6 Ta at 2.39 Å and 2 V at 2.43 Å", "B2 and B3": "1 B at 1.80 to 1.89 Å, 4 V at 2.34 to 2.48 Å and 4 Ta at 2.39 to 2.40 Å"}, "lowest_mixture_of_other_formulas": [{"formula": "Ta2VB2", "space_group": "P4/mbm", "share_of_atoms": 0.75, "formation_energy_eV_per_atom": -0.822, "structure_is_by_analogy": true}, {"formula": "V3B2", "space_group": "P4/mbm", "share_of_atoms": 0.25, "formation_energy_eV_per_atom": -0.796, "structure_is_from": "the Materials Project"}], "energy_above_that_mixture_meV_per_atom": 26}, "structure": {"cell": {"a": 3.191, "b": 8.39, "c": 8.375}, "sites": [["Ta", "2a", 0, 0, 0], ["Ta", "4d", 0, 0.1809, 0.3229], ["V", "2a", 0, 0, 0.6423], ["V", "4e", 0.5, 0.2459, 0.573], ["B", "2b", 0.5, 0, 0.2119], ["B", "2b", 0.5, 0, 0.4374], ["B", "4e", 0.5, 0.1074, 0.8159]], "relaxed_in": "r²SCAN", "before_relaxation": {"source": "a calculated one from the Alexandria database", "space_group": "Amm2", "cell": {"a": 3.204, "b": 8.424, "c": 8.412}, "sites": [["Ta", "2a", 0, 0, 0], ["Ta", "4d", 0, 0.1809, 0.3232], ["V", "2a", 0, 0, 0.6426], ["V", "4e", 0.5, 0.2458, 0.5732], ["B", "2b", 0.5, 0, 0.2124], ["B", "2b", 0.5, 0, 0.4372], ["B", "4e", 0.5, 0.1071, 0.8159]]}}, "notes_on_the_results": {"notes": ["The relaxed crystal is itself among the listed phases, one from Alexandria.", "No lower state came from starting with parallel or opposed spins.", "Its electrons could fill whole bands, but these overlap the next by at least 1.92 eV."]}, "run_times": {"relaxation_and_ground_state": ["The learned potential PET-OMat, first guess at the structure, which DFT may not use (10 atoms): 9 s on 4 vCPUs (AMD EPYC).", "r²SCAN single point, 7 runs (10 atoms): from 11 s (288 k-points, light settings) to 27 s (800 k-points) on 4 vCPUs (AMD EPYC), summing to 1.9 min.", "r²SCAN single point, 5 runs (spin-polarised, light settings): from 10 s (10 atoms, 288 k-points) to 16 s (20 atoms, 144 k-points) on 16 vCPUs (AMD EPYC), summing to 72 s.", "r²SCAN relaxation, 2 runs (10 atoms): 9 s (350 k-points, 5 steps) and 16 s (800 k-points, 3 steps) on 16 vCPUs (AMD EPYC).", "r²SCAN single point with band energies (10 atoms, 384 k-points, bands at 317 k-points): 12 s on 16 vCPUs (AMD EPYC).", "r²SCAN single point with density of states (10 atoms, 225 k-points, 1,800-point k-mesh for the density of states): 10 s on 16 vCPUs (AMD EPYC).", "r²SCAN+SOC single point with density of states (10 atoms, 225 k-points, 1,800-point k-mesh for the density of states): 38 s on 16 vCPUs (AMD EPYC).", "Together these used 50 vCPU-minutes."]}}